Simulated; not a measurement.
{"formula": "CrZrF6", "space_group": "I4/mmm", "property": "magnetic ground state among collinear orders", "method": {"name": "r²SCAN+U (U = 1 eV on Cr)", "program": "dft", "known_error": "On oxides and halides with a U in our tests, it told rightly whether a magnet has a net moment or is an antiferromagnet in 158 of 184, missed measured ordered moments by 0.3 μB on average, and gave an order to 10 of 11 that really have none. Its competing phases and elements may have used any of our builds. Put on one zero, their energies agreed within 0.13 meV per atom in nine of ten, but about one magnetic run in fifty ended in another state."}, "notes": ["The moments are spins alone, and a site's is that within a sphere whose radius is about 0.4 of its atom's shortest bond.", "In our tests on five chlorides and bromides, the gap in r²SCAN with a U was up to 1.5 eV too narrow. We have tested no fluoride, whose gap may be several eV too narrow."], "caution": "Some of these results are doubtful; see the notes after them.", "values": {"magnetic_order": "antiferromagnetic", "kind_of_order_is_decided_in_this_method": true, "net_moment_μB_per_formula_unit": 0.0, "site_moments_μB": {"Cr": [3.16, -3.16]}, "list_of_orders": [{"order": "the ground state's order (spins opposed in all of the Cr–Cr pairs at 5.70 Å and half at 5.89 Å)", "energy_meV_per_magnetic_atom": -1.0}, {"order": "spins opposed in half of the Cr–Cr pairs at 5.70 Å and half at 5.89 Å", "energy_meV_per_magnetic_atom": -0.9}, {"order": "spins opposed in none of the Cr–Cr pairs at 5.70 Å and all at 5.89 Å", "energy_meV_per_magnetic_atom": -0.5}, {"order": "parallel spins", "energy_meV_per_magnetic_atom": 0}]}, "structure": {"cell": {"a": 5.701, "c": 8.592}, "sites": [["Cr", "2a", 0, 0, 0], ["Zr", "2b", 0, 0, 0.5], ["F", "4e", 0, 0, 0.2689], ["F", "8h", 0.2484, 0.2484, 0]], "relaxed_in": "r²SCAN+U (U = 1 eV on Cr)", "starting_structure": "a calculated one from the Materials Project"}, "ground_state": {"method": "r²SCAN+U", "program": "dft", "energy_above_hull_meV_per_atom": 37}, "notes_on_the_results": {"notes": ["By their coarse meshes of k-points, the list's energies can be several meV off.", "The lowest calculated mixture of competing phases rests on the fitted energy of Cr, with which that metal's compounds are usually off by 0.1 eV for each of its atoms, and seldom by over 0.3. Alloys and other metal-rich compounds of Cr are left out in r²SCAN+U, and one of them might lower the mixture.", "Spins are opposed in all of the Cr–Cr pairs at 5.70 Å and in half at 5.89 Å. The spins form alternating (110) layers, 4.0 Å apart.", "This is the lowest state found from four collinear starts. The list's distances and energies, per Cr, are from rougher runs with fewer k-points, on the structure relaxed from parallel spins. With the full k-points, and relaxed only where that promised a gain, this state lies 1.0 meV per Cr below parallel spins. Relaxing this order promised next to no gain, so its structure is the one to which the parallel start relaxed.", "The electrons with a U may settle in several states, and this is the lowest that a search found in this cell."]}}